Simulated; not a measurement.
{"formula": "Zr6Pd5Zn", "space_group": "P-1", "property": "magnetic ground state among collinear orders", "method": {"name": "r²SCAN", "program": "dft", "known_error": "On metals with no moment on V to Ni or in an f shell in our tests, it told rightly whether a magnet has a net moment or is an antiferromagnet in 4 of 7, gave moments to 7 of 18 that have no magnetic order, and made weak magnets' moments several times too large. Its competing phases and elements may have used any of our builds. Put on one zero, their energies agreed within 0.13 meV per atom in nine of ten, but about one magnetic run in fifty ended in another state."}, "notes": ["The moments are spins alone, and a site's is that within a sphere whose radius is about 0.4 of its atom's shortest bond.", "A label such as Zr1 counts that element's sites, in the structure's order.", "r²SCAN can give a metal moments that are too large, or that the real one lacks, and can choose the wrong order."], "caution": "Some of these results are doubtful; see the notes after them.", "structure": {"cell": {"a": 4.813, "b": 6.898, "c": 7.886, "alpha": 115.45, "beta": 106.39, "gamma": 90.71}, "sites": [["Zr", "2i", 0.1919, 0.4352, 0.3588], ["Zr", "2i", 0.2065, 0.923, 0.3255], ["Zr", "2i", 0.4899, 0.7309, 0.9577], ["Pd", "1a", 0, 0, 0], ["Pd", "2i", 0.2715, 0.871, 0.6713], ["Pd", "2i", 0.2778, 0.3034, 0.6889], ["Zn", "1c", 0, 0.5, 0]], "relaxed_in": "r²SCAN", "starting_structure": "a calculated one from the Alexandria database"}, "values": {"magnetic_order": "antiferromagnetic", "kind_of_order_is_decided_in_this_method": true, "net_moment_μB_per_formula_unit": 0.0, "site_moments_μB": {"Zr1": [0.43, -0.43], "Zr2": [0.08, -0.08], "Zr3": [0.19, -0.19]}, "list_of_orders": [{"order": "the ground state's order (spins opposed in none of the Zr1–Zr1 pairs at 3.00 Å, all at 3.12 Å, none of the Zr3–Zr3 pairs at 3.52 Å, all of the Zr1–Zr1 pairs at 5.91 Å and all at 6.03 Å)", "energy_meV_per_magnetic_atom": -3.4}, {"order": "spins opposed in none of the Zr1–Zr1 pairs at 3.00 Å, all at 3.12 Å, all of the Zr3–Zr3 pairs at 3.52 Å, none of the Zr1–Zr1 pairs at 5.91 Å and all at 6.03 Å", "energy_meV_per_magnetic_atom": -3.4}, {"order": "spins opposed in none of the Zr1–Zr1 pairs at 3.00 Å, none at 3.12 Å, all at 5.91 Å and none at 6.03 Å (0.5 μB on only half of the Zr)", "energy_meV_per_magnetic_atom": -1.4}, {"order": "parallel spins (0.5 μB on only half of the Zr)", "energy_meV_per_magnetic_atom": 0}, {"order": "spins opposed in all of the Zr1–Zr1 pairs at 3.00 Å, all at 3.12 Å, all of the Zr3–Zr3 pairs at 3.52 Å, all of the Zr1–Zr1 pairs at 5.91 Å and none at 6.03 Å (0.2 μB on only half of the Zr)", "energy_meV_per_magnetic_atom": 39}]}, "ground_state": {"method": "r²SCAN", "program": "dft", "energy_above_hull_meV_per_atom": 61}, "notes_on_the_results": {"notes": ["By their coarse meshes of k-points, the list's energies can be several meV off.", "Spins are parallel out to 3.01 Å, and opposed in all of the Zr1–Zr1 pairs at 3.13 Å. That leaves out the Zr atoms with smaller moments. The spins form alternating (1 0 −2) layers, 3.3 Å apart.", "This is the lowest state found from 18 collinear starts. The list's distances and energies, per magnetic atom, are from rougher runs with fewer k-points, on the structure relaxed from parallel spins. With the two compared states relaxed and with the full k-points, this state lies 7.3 meV per magnetic atom below parallel spins. The list leaves out further states, from −0.3 up. The atoms that count as magnetic here are 1/3 of the Zr."]}}